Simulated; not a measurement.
{"formula": "ScRhAu2", "space_group": "I4/mmm", "property": "relaxed structure and formation energy", "method": {"name": "r²SCAN", "program": "our DFT code", "known_error": "On alloys and other crystals with few anions or none in our tests, it missed measured formation enthalpies by 0.05 eV per atom and volumes by 1.5% on average. Its competing phases and elements may have used any of our builds. Put on one zero, their energies agreed within 0.13 meV per atom in nine of ten, but about one magnetic run in fifty ended in another state."}, "notes": ["A learned potential took the relaxation's first steps, and DFT finished it. No distortion of lower symmetry was looked for, except any that an order of spins or orbitals brings, so the crystal may be unstable against one.", "The values with spin–orbit coupling rest on a further run, with no atom moved. All the others leave it out. In our tests on six compounds, our DFT code and VASP differed by 0.01 eV per atom on average in the coupling's effect on the formation energy.", "The hull is built from a list of measured and predicted phases of these elements, in the same method. Most of those were relaxed by a learned potential and then loosely by DFT, which in a few left the potential's cell as it was.", "In our tests the cohesive energies of 22 transition metals missed by 0.4 eV per atom on average, and a compound carries its elements' errors in proportion.", "The states at the Fermi level are averaged over about 0.1 eV.", "The formation energy is relative to hcp Sc (ferromagnetic in r²SCAN, unlike the real metal; the moments lower that metal by about 40 meV per Sc atom), fcc Rh and fcc Au."], "caution": "Some of these results are doubtful; see the notes after them.", "structure": {"cell": {"a": 3.918, "c": 8.668}, "sites": [["Sc", "2a", 0, 0, 0], ["Rh", "2b", 0, 0, 0.5], ["Au", "4d", 0, 0.5, 0.25]], "relaxed_in": "r²SCAN", "before_relaxation": {"source": "a calculated one from the Alexandria database", "space_group": "I4/mmm", "cell": {"a": 3.959, "c": 8.722}, "sites": [["Sc", "2a", 0, 0, 0], ["Rh", "2b", 0, 0, 0.5], ["Au", "4d", 0, 0.5, 0.25]]}}, "values": {"formation_energy_eV_per_atom": -0.675, "energy_above_hull_meV_per_atom": 50, "cohesive_energy_eV_per_atom": 4.75, "band_gap_eV": 0.0, "states_at_fermi_level_per_eV_per_atom": 0.29, "unenhanced_sommerfeld_coefficient_mJ_per_K2_per_mol_of_atoms": 0.68, "density_g_per_cm3": 13.52, "volume_Å3_per_atom": 16.64, "magnetic_order": "none", "formation_energy_with_spin_orbit_eV_per_atom": -0.699, "band_gap_with_spin_orbit_eV": 0.0, "states_at_fermi_level_with_spin_orbit_per_eV_per_atom": 0.27, "dimensions_of_bonding": 3, "is_polar": false, "nearest_neighbours_Å": {"Au–Au": 2.77, "Sc–Rh": 2.77}, "neighbours": {"Sc": "4 Rh at 2.77 Å and 8 Au at 2.92 Å [cuboctahedron]", "Rh": "4 Sc at 2.77 Å and 8 Au at 2.92 Å [cuboctahedron]", "Au": "4 Au at 2.77 Å, 4 Sc at 2.92 Å and 4 Rh at 2.92 Å [cuboctahedron]"}, "shortest_distances_of_other_pairs_Å": {"Sc–Sc": 3.92, "Rh–Rh": 3.92}, "lowest_mixture_of_other_formulas": [{"formula": "Sc2Rh3Au3", "space_group": "Pmmm", "share_of_atoms": 0.667, "formation_energy_eV_per_atom": -0.706, "structure_is_from": "Alexandria"}, {"formula": "ScAu4", "space_group": "I4/m", "share_of_atoms": 0.208, "formation_energy_eV_per_atom": -0.582, "structure_is_from": "the Materials Project"}, {"formula": "ScAu2", "space_group": "I4/mmm", "share_of_atoms": 0.125, "formation_energy_eV_per_atom": -0.874, "structure_is_from": "the Materials Project"}], "energy_above_that_mixture_meV_per_atom": 26}, "notes_on_the_results": {"notes": ["The crystal lies 50 meV per atom above another structure of this formula, one from OQMD in space group P4/mmm. That structure has a formation energy of −0.724 eV per atom and 16.5 Å³ per atom, and is listed with 4 atoms in its primitive cell. On its own mesh of k-points, that structure's gap is zero in r²SCAN.", "No lower state came from starting with parallel or opposed spins.", "Its electrons could fill whole bands, but these overlap the next by at least 1.59 eV."]}, "run_times": {"relaxation_and_ground_state": ["The learned potential PET-MAD, first guess at the structure, which DFT may not use (4 atoms): 10 s on 4 vCPUs (Intel Xeon).", "Our DFT code, r²SCAN single point, 8 runs: from 7 s (4 atoms, 128 k-points, spin-polarised) to 27 s (8 atoms, 256 k-points, spin-polarised, light settings) on 4 vCPUs (Intel Xeon), summing to 1.7 min.", "Our DFT code, r²SCAN relaxation (4 atoms, 600 k-points, 5 steps): 11 s on 4 vCPUs (Intel Xeon).", "Our DFT code, r²SCAN relaxation (4 atoms, 3,200 k-points, 5 steps): 10 s on 16 vCPUs (AMD EPYC).", "Our DFT code, r²SCAN single point with band energies (4 atoms, 800 k-points, bands at 278 k-points): 14 s on 4 vCPUs (Intel Xeon).", "Our DFT code, r²SCAN single point with density of states (4 atoms, 2,025 k-points): 15 s on 4 vCPUs (Intel Xeon).", "Our DFT code, r²SCAN+SOC single point with density of states (4 atoms, 2,025 k-points): 22 s on 16 vCPUs (Intel Xeon).", "Together these used 19 vCPU-minutes."]}}